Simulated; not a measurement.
{"formula": "V4MoRu3", "space_group": "Pmmm", "property": "magnetic moments under pressure", "method": {"name": "r²SCAN, from cells of slightly less and more volume with the shape and atoms relaxed, at 0 K", "program": "dft", "known_error": "In our tests of r²SCAN on three strongly magnetic metals, the net moment's fall with pressure was within 12% of the measured one in two of them, but three times too small in YFe₂, and in 29 crystals whose d ln m/d ln V was 1 or more, another meta-GGA found no magnetic order in half, and typically differed by a factor of two in the rest."}, "caution": "The crystal's structure or ground state is in some doubt; see the notes after the results.", "structure": {"cell": {"a": 3.007, "b": 4.25, "c": 8.503}, "sites": [["V", "1a", 0, 0, 0], ["V", "1c", 0, 0, 0.5], ["V", "2r", 0, 0.5, 0.2467], ["Mo", "1f", 0.5, 0.5, 0], ["Ru", "1h", 0.5, 0.5, 0.5], ["Ru", "2s", 0.5, 0, 0.2557]], "relaxed_in": "r²SCAN", "starting_structure": "a calculated one from the Alexandria database"}, "values": {"log_moment_slope_with_log_volume": 6.36, "hydrostatic_bulk_modulus_GPa": 253}, "ground_state": {"method": "r²SCAN", "program": "dft", "energy_above_hull_meV_per_atom": 8, "magnetic_order": "ferromagnetic"}, "notes_on_the_results": {"notes": ["With 2% less and more volume (steps of 0.02 in ln V), and the shape and atoms relaxed, in the same magnetic order, the pressure changes by +5.30 and −4.82 GPa, which is a bulk modulus of 253 GPa. Each 1% of volume changes a by 0.35%, b by 0.32% and c by 0.34%.", "The integral of the spin density's size, which is 0.35 μB per atom, changes by −11.92% when squeezed and by +13.53% when stretched, so d ln m/d ln V is 6.36. The net moment changes by −0.091 and +0.091 μB per formula unit.", "The remaining notes are on the crystal's structure and ground state.", "DFT often gives a metal weak moments that the real one lacks, so this one's may not be real."]}, "run_times": {"this_property": ["r²SCAN relaxation in a fixed cell, 6 runs (8 atoms, 800 k-points, spin-polarised): from 16 s (1 step) to 31 s (3 steps) on 16 vCPUs (AMD EPYC), summing to 2.6 min."]}}